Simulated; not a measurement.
{"series": "Ions by the loss of X from SiCpX2, in the gas", "what_changes": "the ligand X", "about": "These values are gathered from the members' own records, and the series may have further members that aren't given here. A pair of members is compared in the methods that have both. The methods disagree on it if two put it in opposite orders, each by more than any stated margin, and it's otherwise too close to tell if one is within that margin. Signs are counted likewise. A percentage is null where the mean size is within the margin. Agreement between methods doesn't show that they're right.", "quantities": [{"quantity": "the threshold at 0 K of dissociative attachment, with the electron on what is lost, in eV", "methods_and_checks": ["A threshold is the least energy that an electron has to bring for the parts at rest, with no barrier or resonance calculated, and a negative one means that the step gives out energy. Single points in PySCF, in a triple-zeta basis with diffuse functions (quadruple zeta for CCSD(T)), on ωB97X-D3(BJ) structures, with a shared spin–orbit shift and, unless the value is vertical, zero-point energy. A member may never have been made. Each ion has the lowest form that any start reached. Other isomers weren't searched for, and may lie lower. Thresholds of attachment aren't checked against measurements."], "members": [{"member": "e⁻ + SiCpH2 → SiCpH + H⁻ (X = H)", "ωB97M-V": 1.28, "PBE0-D3(BJ)": 1.59, "r²SCAN-D4": 1.67, "B2GP-PLYP-D3(BJ)": 1.63, "CCSD(T)": 1.49}, {"member": "e⁻ + SiCpMe2 → SiCpMe + CH3⁻ (X = Me)", "ωB97M-V": 1.96, "PBE0-D3(BJ)": 2.26, "r²SCAN-D4": 2.28, "B2GP-PLYP-D3(BJ)": 2.15, "CCSD(T)": 2.09}, {"member": "e⁻ + SiCpF2 → SiCpF + F⁻ (X = F)", "ωB97M-V": 0.8, "PBE0-D3(BJ)": 1.03, "r²SCAN-D4": 1.23, "B2GP-PLYP-D3(BJ)": 0.98, "CCSD(T)": 1.04}, {"member": "e⁻ + SiCpCl2 → SiCpCl + Cl⁻ (X = Cl)", "ωB97M-V": -1.17, "PBE0-D3(BJ)": -0.9, "r²SCAN-D4": -0.81, "B2GP-PLYP-D3(BJ)": -0.98, "CCSD(T)": -0.97}], "agreement": {"margin": 0.05, "all methods": {"on_each_member's_sign": {"agree": 4, "disagree": 0}, "on_each_pair's_order": {"agree": 6, "disagree": 0}}, "PBE0-D3(BJ) against ωB97M-V": {"on_each_member's_sign": {"agree": 4, "disagree": 0}, "on_each_pair's_order": {"agree": 6, "disagree": 0}, "mean_difference": 0.277, "mean_absolute_difference_as_percent_of_the_mean_size": 21.3, "mean_absolute_difference_in_changes_between_members_as_percent_of_their_mean_size": 2.7}, "r²SCAN-D4 against ωB97M-V": {"on_each_member's_sign": {"agree": 4, "disagree": 0}, "on_each_pair's_order": {"agree": 6, "disagree": 0}, "mean_difference": 0.375, "mean_absolute_difference_as_percent_of_the_mean_size": 28.8, "mean_absolute_difference_in_changes_between_members_as_percent_of_their_mean_size": 3.6}, "B2GP-PLYP-D3(BJ) against ωB97M-V": {"on_each_member's_sign": {"agree": 4, "disagree": 0}, "on_each_pair's_order": {"agree": 6, "disagree": 0}, "mean_difference": 0.227, "mean_absolute_difference_as_percent_of_the_mean_size": 17.5, "mean_absolute_difference_in_changes_between_members_as_percent_of_their_mean_size": 5.2}, "CCSD(T) against ωB97M-V": {"on_each_member's_sign": {"agree": 4, "disagree": 0}, "on_each_pair's_order": {"agree": 6, "disagree": 0}, "mean_difference": 0.195, "mean_absolute_difference_as_percent_of_the_mean_size": 15.0, "mean_absolute_difference_in_changes_between_members_as_percent_of_their_mean_size": 3.4}}}, {"quantity": "the threshold at 0 K of dissociative ionisation, in eV", "methods_and_checks": ["A threshold is the least energy that an electron has to bring for the parts at rest, with no barrier or resonance calculated, and a negative one means that the step gives out energy. Single points in PySCF, in a triple-zeta basis with diffuse functions (quadruple zeta for CCSD(T)), on ωB97X-D3(BJ) structures, with a shared spin–orbit shift and, unless the value is vertical, zero-point energy. A member may never have been made. Each ion has the lowest form that any start reached. Other isomers weren't searched for, and may lie lower. The check that follows covers only the members that are marked as within it. On 16 measured thresholds of dissociative ionisation (of halomethanes, three hydrides and three carbonyls), ωB97M-V is off by a mean of 0.25 eV (2.1%), which passes the limit of 3% that was set beforehand, as do its trends."], "members": [{"member": "e⁻ + SiCpH2 → SiCpH⁺ (rearranged) + H + 2 e⁻ (X = H)", "note": "SiCpH⁺ has 1 new Si–C contact at a bonding distance (2.08 Å). So this value isn't comparable with an intact ion's.", "ωB97M-V": 9.46, "PBE0-D3(BJ)": 9.45, "r²SCAN-D4": 9.58, "B2GP-PLYP-D3(BJ)": 9.58, "CCSD(T)": 9.72}, {"member": "e⁻ + SiCpMe2 → SiCpMe⁺ (rearranged) + CH3 + 2 e⁻ (X = Me)", "note": "SiCpMe⁺ has 1 new Si–C contact at a bonding distance (2.10 Å). So this value isn't comparable with an intact ion's.", "ωB97M-V": 9.14, "PBE0-D3(BJ)": 9.15, "r²SCAN-D4": 9.07, "B2GP-PLYP-D3(BJ)": 9.24, "CCSD(T)": 9.35}, {"member": "e⁻ + SiCpF2 → SiCpF⁺ + F + 2 e⁻ (X = F)", "ωB97M-V": 12.43, "PBE0-D3(BJ)": 12.34, "r²SCAN-D4": 12.52, "B2GP-PLYP-D3(BJ)": 12.62, "CCSD(T)": 12.71}, {"member": "e⁻ + SiCpCl2 → SiCpCl⁺ + Cl + 2 e⁻ (X = Cl)", "ωB97M-V": 10.51, "PBE0-D3(BJ)": 10.53, "r²SCAN-D4": 10.62, "B2GP-PLYP-D3(BJ)": 10.64, "CCSD(T)": 10.7}], "agreement": {"margin": 0.05, "all methods": {"on_each_member's_sign": {"agree": 4, "disagree": 0}, "on_each_pair's_order": {"agree": 6, "disagree": 0}}, "PBE0-D3(BJ) against ωB97M-V": {"on_each_member's_sign": {"agree": 4, "disagree": 0}, "on_each_pair's_order": {"agree": 6, "disagree": 0}, "mean_difference": -0.0175, "mean_absolute_difference_as_percent_of_the_mean_size": 0.3, "mean_absolute_difference_in_changes_between_members_as_percent_of_their_mean_size": 3.2}, "r²SCAN-D4 against ωB97M-V": {"on_each_member's_sign": {"agree": 4, "disagree": 0}, "on_each_pair's_order": {"agree": 6, "disagree": 0}, "mean_difference": 0.0625, "mean_absolute_difference_as_percent_of_the_mean_size": 0.9, "mean_absolute_difference_in_changes_between_members_as_percent_of_their_mean_size": 5.4}, "B2GP-PLYP-D3(BJ) against ωB97M-V": {"on_each_member's_sign": {"agree": 4, "disagree": 0}, "on_each_pair's_order": {"agree": 6, "disagree": 0}, "mean_difference": 0.135, "mean_absolute_difference_as_percent_of_the_mean_size": 1.3, "mean_absolute_difference_in_changes_between_members_as_percent_of_their_mean_size": 2.6}, "CCSD(T) against ωB97M-V": {"on_each_member's_sign": {"agree": 4, "disagree": 0}, "on_each_pair's_order": {"agree": 6, "disagree": 0}, "mean_difference": 0.235, "mean_absolute_difference_as_percent_of_the_mean_size": 2.3, "mean_absolute_difference_in_changes_between_members_as_percent_of_their_mean_size": 2.9}}}, {"quantity": "the threshold at 0 K of dissociative attachment, with the electron on what remains, in eV", "methods_and_checks": ["A threshold is the least energy that an electron has to bring for the parts at rest, with no barrier or resonance calculated, and a negative one means that the step gives out energy. Single points in PySCF, in a triple-zeta basis with diffuse functions (quadruple zeta for CCSD(T)), on ωB97X-D3(BJ) structures, with a shared spin–orbit shift and, unless the value is vertical, zero-point energy. A member may never have been made. Each ion has the lowest form that any start reached. Other isomers weren't searched for, and may lie lower. Thresholds of attachment aren't checked against measurements."], "members": [{"member": "e⁻ + SiCpH2 → SiCpH⁻ (rearranged) + H (X = H)", "note": "SiCpH⁻ has 1 stretched or broken Si–C bond (2.75 Å). So this value isn't comparable with an intact ion's.", "ωB97M-V": 1.63, "PBE0-D3(BJ)": 1.6, "r²SCAN-D4": 1.64, "B2GP-PLYP-D3(BJ)": 1.65, "CCSD(T)": 1.66}, {"member": "e⁻ + SiCpMe2 → SiCpMe⁻ (rearranged) + CH3 (X = Me)", "note": "SiCpMe⁻ has 1 stretched or broken Si–C bond (2.87 Å). So this value isn't comparable with an intact ion's.", "ωB97M-V": 1.82, "PBE0-D3(BJ)": 1.83, "r²SCAN-D4": 1.68, "B2GP-PLYP-D3(BJ)": 1.81, "CCSD(T)": 1.78}, {"member": "e⁻ + SiCpF2 → SiCpF⁻ (rearranged) + F (X = F)", "note": "SiCpF⁻ has 2 stretched or broken Si–C bonds (2.73, 3.47 Å). So this value isn't comparable with an intact ion's.", "ωB97M-V": 4.16, "PBE0-D3(BJ)": 4.08, "r²SCAN-D4": 4.24, "B2GP-PLYP-D3(BJ)": 4.23, "CCSD(T)": 4.25}, {"member": "e⁻ + SiCpCl2 → SiCpCl⁻ (rearranged) + Cl (X = Cl)", "note": "SiCpCl⁻ has 2 stretched or broken Si–C bonds (2.73, 3.47 Å). So this value isn't comparable with an intact ion's.", "ωB97M-V": 2.02, "PBE0-D3(BJ)": 2.05, "r²SCAN-D4": 2.1, "B2GP-PLYP-D3(BJ)": 2.03, "CCSD(T)": 2.0}], "agreement": {"margin": 0.05, "all methods": {"on_each_member's_sign": {"agree": 4, "disagree": 0}, "on_each_pair's_order": {"agree": 5, "disagree": 0, "too_close_to_tell": 1}}, "PBE0-D3(BJ) against ωB97M-V": {"on_each_member's_sign": {"agree": 4, "disagree": 0}, "on_each_pair's_order": {"agree": 6, "disagree": 0}, "mean_difference": -0.0175, "mean_absolute_difference_as_percent_of_the_mean_size": 1.6, "mean_absolute_difference_in_changes_between_members_as_percent_of_their_mean_size": 4.7}, "r²SCAN-D4 against ωB97M-V": {"on_each_member's_sign": {"agree": 4, "disagree": 0}, "on_each_pair's_order": {"agree": 5, "disagree": 0, "too_close_to_tell": 1}, "mean_difference": 0.0075, "mean_absolute_difference_as_percent_of_the_mean_size": 3.2, "mean_absolute_difference_in_changes_between_members_as_percent_of_their_mean_size": 9.4}, "B2GP-PLYP-D3(BJ) against ωB97M-V": {"on_each_member's_sign": {"agree": 4, "disagree": 0}, "on_each_pair's_order": {"agree": 6, "disagree": 0}, "mean_difference": 0.0225, "mean_absolute_difference_as_percent_of_the_mean_size": 1.1, "mean_absolute_difference_in_changes_between_members_as_percent_of_their_mean_size": 3.2}, "CCSD(T) against ωB97M-V": {"on_each_member's_sign": {"agree": 4, "disagree": 0}, "on_each_pair's_order": {"agree": 6, "disagree": 0}, "mean_difference": 0.015, "mean_absolute_difference_as_percent_of_the_mean_size": 1.9, "mean_absolute_difference_in_changes_between_members_as_percent_of_their_mean_size": 5.6}}}]}